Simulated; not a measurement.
{"formula": "SmSF", "space_group": "P4/nmm", "property": "quasiparticle band gap", "method": {"name": "G₀W₀ from r²SCAN, without phonons or spin–orbit coupling", "program": "our DFT code", "known_error": "In our tests on six semiconductors with 4f electrons in the core, G₀W₀ from r²SCAN missed the measured optical gap by up to 0.5 eV, either way."}, "notes": ["The 4f electrons of Sm are held in the core, so this is the gap between the other bands, and any 4f level inside it is missed. There is no harder PAW file with that core, so every run has the usual one for Sm.", "Excitons absorb light below this gap: by some tens of meV in a covalent semiconductor, by up to several tenths of an eV in an oxide, and by 1 to 4 eV where molecular ions or separate groups, such as NO₂⁻ or VO₄³⁻, hold them.", "Our DFT code gives the quasiparticle levels, and our own scripts extrapolate them in plane waves and k-points and interpolate them onto a denser mesh of k-points.", "The remaining notes are on the crystal's structure and ground state.", "Sm is calculated as trivalent, with its 4f electrons held in the core, so their moment and levels are left out. Its PAW file is pslibrary's, regenerated with an added f projector that was set by agreement with VASP.", "Sm's empty 4f level may really lie below the conduction band, and narrow the gap."], "structure": {"origin_choice": 2, "cell": {"a": 3.875, "c": 6.878}, "sites": [["Sm", "2c", 0.25, 0.25, 0.2274], ["S", "2c", 0.25, 0.25, 0.6473], ["F", "2a", 0.75, 0.25, 0]], "relaxed_in": "r²SCAN", "starting_structure": "a measured one from the Crystallography Open Database"}, "values": {"band_gap_eV": 2.88, "gap_type": "direct", "valence_top_at": "Γ", "conduction_bottom_at": "Γ", "least_direct_gap_eV": 2.88, "numerical_error_eV": 0.05, "quasiparticle_weight_at_valence_top": 0.79, "quasiparticle_weight_at_conduction_bottom": 0.82, "gap_between_the_same_states_in_r²SCAN_eV": 1.65, "gap_between_the_same_states_with_bare_exchange_eV": 8.4}, "measured": ["Measured: band gap 2.53 eV (optical absorption edge)."], "ground_state": {"method": "r²SCAN", "program": "our DFT code", "energy_above_hull_meV_per_atom": 0, "band_gap_eV": 1.65, "magnetic_order_without_4f_moments": "none"}, "notes_on_the_results": {"notes": ["On 72 k-points, with the screening and the empty bands cut off at 100 eV, G₀W₀'s gap is an unconverged 2.69 eV. Extrapolating the mesh, from 32 and 72 points, changes that by 0.00 eV. Extrapolating the basis, by runs with harder PAW files and cutoffs of up to 400 eV on a coarser mesh, and by a remainder that is fitted to higher cutoffs in small cells, changes it by +0.20 eV. The numerical error is about ±0.05 eV, mostly from the basis."]}, "run_times": {"this_property": ["Our DFT code, G₀W₀@r²SCAN quasiparticle energies with their ground state, 6 runs (6 atoms): from 7 s (4 k-points, 259 bands, 100 eV screening cutoff) to 56 s (4 k-points, 1,901 bands, 400 eV screening cutoff) on 4 vCPUs, summing to 2.1 min.", "Our DFT code, r²SCAN single point with band energies (6 atoms, 100 k-points, bands at 16 k-points): 3 s on 4 vCPUs (AMD EPYC 9R45).", "Together these used 8.5 vCPU-minutes."]}}